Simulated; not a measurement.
{"kind": "the pinning of a ferroelectric domain wall by a point defect", "material": "HfO₂", "phase": "the polar orthorhombic phase (Pca2₁), with its long axis a, its polar and spacer layers of oxygen stacked along b, and its polar axis c. Its non-polar parent is taken as the cubic fluorite", "condition": "on its own relaxed lattice", "wall": "180° wall on (010), with the tetragonal pattern reversed and the polar layers in register, which is locally Pbca", "domains": "B is A under the operation (a,b,−c) about a cation's site of the cubic fluorite. The tetragonal pattern is the oxygen columns' alternating shift along a.", "route": "As the wall moves, the threefold oxygens pass through the cations' plane, into the next tetrahedron along c. A layer that is half switched shears towards the monoclinic phase, and isn't counted as a form of this wall.", "defect": "Al in place of Hf, with a charge of −1", "site": "at (0, 0, 0) of the non-polar parent's cell", "method": "Plane-wave PAW DFT at 0 K, with no applied field and no zero-point energy, in our DFT code, whose builds are named with the runs below. The main method is r²SCAN+rVV10, on whose forces the structures were relaxed. The periodic cell has 168 sites and two walls, and is 35 Å long. Its vectors are held at the clean cell's, midway through a step. The defect repeats every 7.3 Å along the wall, one to 53 Å², and every energy is for that area. A uniform background balances its charge, with no correction. Its images make a charged sheet, whose field can attract a wall that is more polarisable than a domain. One wall was put at 4 places, 5.0 Å apart. At each, the defect began on its own site, wherever the switching had carried that, and its diffusion wasn't searched. Deep in a domain the defect lies 11.3 Å or more from either wall. Each time DFT relaxed it, the learned potential PET-MAD then relaxed 11 shaken copies, and DFT tried the lowest other forms that it found, and those from the wall's other places, if any. PET-MAD also relaxed up to 8 starts each time with one nearby oxygen moved by about 1 Å. DFT tried up to three low forms from those, and any like forms from the other places, short of a hop, which lowered none of the structures. A wall's stated distance leaves out any slide or lean of under a fifth of a step. At its lowest place, the host's moves and any empty site count from a clean cell whose wall lies only about there, which can shift them by 0.1 Å or more. A climbing elastic band joins each place to the next. It began on the clean wall's path, and on another too where PET-MAD found a lower one from other orders of the moving rows. The values in r²SCAN, PBEsol, LDA and HSE06 are single points on the main method's structures, stretched to each one's own lattice, which tend to agree better than separate relaxations would. Our DFT code's energies are on a shifted 2×2×1 k-mesh, at a cutoff of 540 eV (510 in HSE06). Its search for lower electronic states was on for each of those points, which were closed shells, without spin.", "numerical_checks": "For 55 cases in AlN, GaN and ZnO, a cell of 1.5 or 2 times the area, with longer columns, changed 54 bindings by 0.012 eV on average (7% of their mean size, and 0.15 eV at most, though some under 0.04 eV rose by half or more), and one by 0.22 eV, or 46% (GaN's N vacancy with a charge of +3, which took another form in the wider cell). But the barrier through the defect, less the clean wall's, fell in 46 of the 47 that have one, on average by about 100% of its mean size, and in nine enough to change its sign. For three defects in PbTiO₃, at 2.25 times the area, those two changes were 27% and 87%. For six at HfO₂'s Pbca wall, at twice the area, they were 7% and 104%, and for a charged vacancy the second changed sign. At another of HfO₂'s (010) walls three bindings fell by 8 to 38%, most for a charged vacancy that had held the wall partway through a step. So barriers, and such bindings, hold only for the cell that is named. Other walls of fluorites, and the niobates, hadn't been compared so. In 16 cases VASP's bindings on the same structures differed by 4% on average. Three times as many shaken copies changed none of 15 defects in AlN, HfO₂ and PbTiO₃ by over 1 meV, but shakes can miss a lower form altogether. Only fluorites can have had such starts, and the method says if they did. ", "series": ["The 180° wall on (010), with the tetragonal pattern reversed and the polar layers in register, which is locally Pbca, moving so that the threefold oxygens pass through the cations' plane, into the next tetrahedron along c, in HfO₂, on its own relaxed lattice, with a defect at (0, 0, 0) of the non-polar parent's cell, in a supercell of 168 sites, changing the defect", "The 180° wall on (010), with the tetragonal pattern reversed and the polar layers in register, which is locally Pbca, moving so that the threefold oxygens pass through the cations' plane, into the next tetrahedron along c, in HfO₂, with Al in place of Hf, with a charge of −1, at (0, 0, 0) of the non-polar parent's cell, changing the biaxial strain", "The 180° wall on (010), with the tetragonal pattern reversed and the polar layers in register, which is locally Pbca, moving so that the threefold oxygens pass through the cations' plane, into the next tetrahedron along c, in HfO₂, with Al in place of Hf, with a charge of −1, at (0, 0, 0) of the non-polar parent's cell, changing the cell's width", "The 180° wall on (010), with the tetragonal pattern reversed and the polar layers in register, which is locally Pbca, moving so that the threefold oxygens pass through the cations' plane, into the next tetrahedron along c, with Al in place of a cation, with a charge of −1, at (0, 0, 0) of the non-polar parent's cell, in a supercell of 168 sites, changing the crystal"], "lab_check": "No measured wall energy, barrier or binding energy was found for HfO₂ or ZrO₂, so these values are unchecked. Of the first twelve 180° walls calculated in Hf₀.₅Zr₀.₅O₂, the main method's lowest is the one that is locally Pbca, which is the one that has been imaged (PMC8814215). That is a weak test, since earlier calculations agree. A preprint's line scans find more La at two of HfO₂'s walls than in the domains (arXiv:2603.15041), and our mark, set beforehand, was that La paired with a vacancy binds by over 0.05 eV at more than half of the walls. It does so at four of the six that were calculated, one of them by only 0.07 eV, and the other two give no binding, since the vacancy hops. That too is weak, as it tests only a sign, and our rule for telling a hop was settled after those runs.", "frame": "The wall lies in the xy plane, with the domain A above it and B below, and a step moves it upwards, so that B grows. From the non-polar parent, A's cations are shifted against its anions towards +x, and B's towards −x, and at a 90° wall both towards +z as well. A row is a line of atoms along x.", "meanings": "The binding energy is how far the lowest of the wall's places lies below the defect deep in the domain that it prefers. It's about zero or negative for a defect that repels the wall. The highest climb is the largest rise from any place to a later one as the wall passes, where steps beyond those calculated are taken to have the clean barrier.", "binding_energy_eV": {"r²SCAN+rVV10": 0.011, "r²SCAN": 0.012, "PBEsol": 0.01, "LDA": 0.01, "HSE06": 0.011}, "energy_deep_in_B_less_that_deep_in_A_eV": {"r²SCAN+rVV10": 0.0, "r²SCAN": 0.0, "PBEsol": -0.001, "LDA": 0.0, "HSE06": 0.0}, "clean_wall's_barrier_eV": {"r²SCAN+rVV10": 0.826, "r²SCAN": 0.856, "PBEsol": 0.806, "LDA": 0.84, "HSE06": 0.93}, "barrier_of_the_step_through_the_defect_upwards_and_downwards_eV": {"r²SCAN+rVV10": [0.919, 0.683], "r²SCAN": [0.955, 0.702], "PBEsol": [0.861, 0.668], "LDA": [0.861, 0.681], "HSE06": [1.014, 0.755]}, "highest_climb_to_pass_the_defect_upwards_and_downwards_eV": {"r²SCAN+rVV10": [1.076, 1.072], "r²SCAN": [1.128, 1.122], "PBEsol": [1.018, 1.014], "LDA": [1.032, 1.027], "HSE06": [1.212, 1.207]}, "agreement": "Every method puts the defect's binding energy to the wall within 0.02 of zero. The methods agree on the sign of the barrier of the step through the defect, as the mean of its two directions, less the clean wall's, and span 64% of the largest value. The methods agree on the sign of the highest climb to pass the defect, in the harder direction, less the clean wall's barrier, and span 32% of the largest value.", "as_the_wall_passes": {"states": ["defect deep in A", "wall 8.8 Å below the defect", "top of band 1", "wall 3.8 Å below the defect", "top of band 2", "wall 1.2 Å above the defect", "top of band 3", "wall 6.3 Å above the defect", "defect deep in B"], "energies_eV": {"r²SCAN+rVV10": [0.0, -0.003, 0.912, -0.011, 0.908, 0.225, 1.065, -0.007, 0.0], "r²SCAN": [0.0, -0.003, 0.945, -0.012, 0.943, 0.241, 1.116, -0.007, 0.0], "PBEsol": [0.0, -0.003, 0.887, -0.01, 0.851, 0.182, 1.008, -0.006, -0.001], "LDA": [0.0, -0.003, 0.919, -0.01, 0.85, 0.169, 1.021, -0.006, 0.0], "HSE06": [0.0, -0.003, 1.025, -0.011, 1.003, 0.248, 1.201, -0.006, 0.0]}}, "in_r²SCAN+rVV10": {"clean_wall_energy_mJ_per_m2": -39, "single_domain": {"lattice_Å": {"a": 5.231, "b": 5.018, "c": 5.043}, "change_of_polarisation_as_the_wall_passes_by_Berry_phases_µC_per_cm2": 136.1}, "deep_in_A": {"Al in place of Hf": {"distances_to_the_nearest_counter_ions_Å": [1.84, 1.86, 1.95, 1.96, 2.03, 2.63, 2.72, 3.16], "Bader_charge": 2.59}, "furthest_move_of_a_host_atom": "O, by 0.20 Å"}, "deep_in_B": {"Al in place of Hf": {"distances_to_the_nearest_counter_ions_Å": [1.84, 1.86, 1.95, 1.96, 2.03, 2.61, 2.72, 3.16], "Bader_charge": 2.59}, "furthest_move_of_a_host_atom": "O, by 0.20 Å"}, "at_the_lowest_of_the_wall's_places": {"Al in place of Hf": {"distances_to_the_nearest_counter_ions_Å": [1.84, 1.87, 1.94, 1.96, 2.02, 2.66, 2.73, 3.18], "Bader_charge": 2.59}, "furthest_move_of_a_host_atom": "O, by 0.21 Å"}}, "from_the_last_filled_level_to_the_first_empty_one_on_the_k-mesh_deep_in_A_deep_in_B_and_at_the_lowest_place_eV": {"about": "The charged sheet bends the bands across this cell, which can narrow these by 1 eV or more, and in a squat cell its images can widen them. So they're neither the crystal's gap nor a lone defect's level.", "r²SCAN+rVV10": [4.56, 4.56, 4.62], "HSE06": [5.65, 5.65, 5.71], "with_the_walls_and_no_defect": {"r²SCAN+rVV10": 5.1, "HSE06": 6.25}}, "structure_in_r²SCAN+rVV10": {"about": "The atoms within 3.9 Å of the defect at the lowest of the wall's places, in Å from it.", "atoms": ["Al 0.000 0.000 0.000", "O -1.629 0.394 -0.763", "O 0.858 -0.898 -1.393", "O 0.878 1.602 -0.666", "O -0.799 -1.437 1.063", "O -0.815 1.088 1.492", "O 1.715 1.091 1.722", "O 1.724 -1.690 1.268", "Hf -2.160 2.209 0.263", "O -1.647 -2.240 -1.539", "Hf -2.069 -0.421 2.478", "Hf -2.261 -0.448 -2.469", "Hf 0.279 2.519 -2.388", "Hf 2.844 2.137 0.261", "Hf 0.264 -2.663 -2.371", "Hf 0.410 2.528 2.511", "O 3.522 0.404 -0.717", "O -0.957 0.998 -3.383", "Hf 0.403 -2.660 2.496", "Hf 2.765 -0.421 -2.380", "O 0.978 -3.529 -0.709", "O -1.599 3.023 -1.508", "Hf -2.199 -3.094 0.261", "O 1.067 -0.925 3.548", "Hf 2.874 -0.415 2.497", "O -3.372 0.975 1.609", "O 1.560 1.103 -3.367"]}, "run_times": ["r²SCAN+rVV10 relaxation of the unit cell in our DFT code, with starts or steps proposed by the learned potential PET-MAD, and its Berry phases (12 atoms): 73 s on 8 vCPUs (AMD EPYC).", "r²SCAN+rVV10 relaxations and elastic bands of a clean wall in our DFT code, with starts or steps proposed by the learned potential PET-MAD (84 atoms): 2,595 s on 8 vCPUs (AMD EPYC).", "r²SCAN+rVV10 single points in our DFT code, with a search for lower electronic states, 2 runs (84 to 168 atoms): 558 to 1,245 s each on 8 vCPUs (AMD EPYC).", "r²SCAN+rVV10 relaxations and elastic bands of the clean wall in the defect's cell, in our DFT code, with starts or steps proposed by the learned potential PET-MAD (168 atoms): 2,444 s on 16 vCPUs (AMD EPYC).", "r²SCAN+rVV10 relaxations of the defect with the wall at one place, in our DFT code, with starts or steps proposed by the learned potential PET-MAD, 6 runs (168 atoms): 314 to 429 s each on 8 vCPUs (AMD EPYC).", "r²SCAN+rVV10 relaxations in our DFT code, where the defect's forms at the wall's places differed, from each other's: 6 s on 8 vCPUs (AMD EPYC).", "a search by the learned potential PET-MAD for forms of the defect with one anion moved far, and r²SCAN+rVV10 relaxations in our DFT code of any low ones, 6 runs (168 atoms): 74 to 1,083 s each on 16 vCPUs (AMD EPYC, Intel Xeon).", "r²SCAN+rVV10 elastic bands of one step of the wall, in our DFT code, with starts or steps proposed by the learned potential PET-MAD, 3 runs (168 atoms): 1,476 to 4,142 s each on 8 vCPUs (AMD EPYC).", "r²SCAN relaxation of the unit cell in our DFT code, with starts or steps proposed by the learned potential PET-MAD, and its Berry phases (12 atoms): 61 s on 8 vCPUs (AMD EPYC).", "r²SCAN single points in our DFT code, with a search for lower electronic states (168 atoms): 1,211 s on 8 vCPUs (AMD EPYC).", "PBEsol relaxation of the unit cell in our DFT code, with starts or steps proposed by the learned potential PET-MAD, and its Berry phases (12 atoms): 63 s on 8 vCPUs (AMD EPYC).", "PBEsol single points in our DFT code, with a search for lower electronic states, 2 runs (168 atoms): 417 to 579 s each on 8 vCPUs (AMD EPYC).", "LDA relaxation of the unit cell in our DFT code, with starts or steps proposed by the learned potential PET-MAD, and its Berry phases (12 atoms): 55 s on 8 vCPUs (AMD EPYC).", "LDA single points in our DFT code, with a search for lower electronic states, 2 runs (168 atoms): 275 to 514 s each on 8 vCPUs (AMD EPYC).", "HSE06 relaxation of the unit cell in our DFT code, with starts or steps proposed by the learned potential PET-MAD (12 atoms): 63 s on 8 vCPUs (AMD EPYC).", "HSE06 single points in our DFT code, with a search for lower electronic states, 2 runs (168 atoms): 107 to 193 s each on one H200.", "r²SCAN+rVV10 single points in our DFT code, with a search for lower electronic states (168 atoms): 1,324 s on 16 vCPUs (AMD EPYC).", "r²SCAN single points in our DFT code, with a search for lower electronic states (168 atoms): 1,270 s on 16 vCPUs (AMD EPYC)."]}